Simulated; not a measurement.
{"formula": "TaPtGe", "space_group": "Pnma", "property": "orbital make-up of the electronic states", "method": {"name": "r²SCAN, with Löwdin's projections of the states", "program": "our DFT code", "known_error": "In our tests on 61 crystals, our DFT code and VASP agreed within 0.05 eV on a centre and 1 point on a share nine times in ten, but another choice of orbitals often changes a share by 10 to 60% of itself, and typically moves a centre by 0.1 eV, or by 0.3 for an early metal's d and 0.7 for a metal's p."}, "notes": ["Our DFT code projects the states on free atoms' orbitals, made orthogonal by Löwdin's method, and our own script averages over energy, so counts and shares are approximate.", "A shell's centre is the mean energy of the middle 80% of its filled states, over all its element's atoms, and its marks are the means around their 10% and 90% points. Its count includes its share of the bonds, so a formally empty shell has one too.", "Energies are from the Fermi level, and states are counted down to −12 eV, or −17 for Ta 5d, Ge 4s and Ge 4p. A shell may have gaps between its marks, so its centre is a mean and needn't be a level. Weight in a distant band can pull a mark far out, and the centre too.", "Densities of states are of both spins, and are converged to about 5%, except beside narrow peaks and in dips. Those at the Fermi level are averaged over about 0.1 eV, so beside a steep edge they take in its tail.", "The rest of the states lies in shells that aren't named, such as most elements' outer s, or in no orbital, as between the atoms. Most metals' empty p shells aren't projected on, so their neighbours' counts and shares take in part of that weight.", "These states are calculated without spin–orbit coupling, which would split Pt 5d and Ta 5d."], "values": {"filled_shells": {"Ta 5d": {"electrons_per_atom": 4.1, "centre_eV": -2.82, "lower_mark_eV": -7.2, "upper_mark_eV": -0.4}, "Pt 5d": {"electrons_per_atom": 8.9, "centre_eV": -4.65, "lower_mark_eV": -6.7, "upper_mark_eV": -2.1}, "Ge 4s": {"electrons_per_atom": 1.3, "centre_eV": -10.61, "lower_mark_eV": -12.1, "upper_mark_eV": -4.7}, "Ge 4p": {"electrons_per_atom": 3.0, "centre_eV": -4.95, "lower_mark_eV": -7.6, "upper_mark_eV": -1.6}}, "states_at_the_fermi_level_per_eV_per_atom": 0.45, "mean_states_per_eV_per_atom_in_ranges_from_the_fermi_level": {"−1.5 to 0 eV": 0.51, "−0.3 to 0 eV": 0.53, "0 to 0.3 eV": 0.42, "0 to 1.5 eV": 0.47}, "shares_at_the_fermi_level_percent": {"Ta 5d": 59, "Pt 5d": 24, "Ge 4p": 12, "Ge 4s": 1, "the rest": 5}, "states_at_the_fermi_level_per_eV_per_atom_of_its_element": {"Ta 5d": 0.8, "Pt 5d": 0.33, "Ge 4s": 0.01, "Ge 4p": 0.16}}, "structure": {"cell": {"a": 6.53, "b": 3.846, "c": 7.632}, "sites": [["Ta", "4c", 0.0232, 0.25, 0.1571], ["Pt", "4c", 0.1591, 0.25, 0.5731], ["Ge", "4c", 0.2755, 0.25, 0.8742]], "relaxed_in": "r²SCAN", "starting_structure": "a calculated one from the Alexandria database"}, "ground_state": {"method": "r²SCAN", "program": "our DFT code", "energy_above_hull_meV_per_atom": 93, "magnetic_order": "none"}, "notes_on_the_results": {"notes": ["Within 1.5 eV of the Fermi level the density of states, per eV and atom and averaged over about 0.1 eV, is highest (0.89) at the upper end of that range. Within 1.5 eV of the Fermi level it is lowest (0.20) at −0.65 eV."]}, "run_times": {"this_property": ["Our DFT code, r²SCAN single point with density of states (12 atoms, 270 k-points, 1,530-point k-mesh for the density of states): 58 s on 16 vCPUs (Intel Xeon)."]}}